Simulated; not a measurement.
{"series": "Core levels after adsorption of SiH(NMe2)3 on hydroxylated SiO₂", "what_changes": "its form and face", "about": "These values are gathered from the members' own records, and the series may have further members that aren't given here. A pair of members is compared in the methods that have both. The methods disagree on it if two put it in opposite orders, each by more than any stated margin, and it's otherwise too close to tell if one is within that margin. Signs are counted likewise. A percentage is null where the mean size is within the margin. Agreement between methods doesn't show that they're right.", "quantities": [{"quantity": "Si 2p3/2 binding energy from the clean face's vacuum level, in eV", "methods_and_checks": ["Plane-wave PAW DFT in VASP 6.6.1, as the difference of total energies with and without a core hole, corrected on a surface for the hole's periodic images. Each functional takes the same structure, which r²SCAN+rVV10 in our DFT code relaxed, mostly from a learned potential's proposal. Each element's binding energies are tied to one measured line, so the functionals' agreement on their size shows little, and it's their changes between members that test them. The runs have a frozen core, and on our test molecules r²SCAN's 2p shifts of Al, Si, P and S were on average 6 to 7% larger than all-electron PySCF's, by up to 0.6 eV, and some metals' were off by as large a share or more. A small shift whose initial- and final-state parts nearly cancel can be off by a larger one. A member with unlike atoms of an element gives the sort that its note names. Unless the quantity names an element, that atom can be of another element from one member to the next, as the one that binds comes first. Outside metals each face has its own zero, its vacuum level, so a change of binding energy between faces includes that of their potentials, and spectra wouldn't show it as it stands. Members can differ in their site and coverage, and their own records have the known errors."], "members": [{"member": "α-cristobalite SiO₂(101) with 4.9 single silanols per nm²", "note": "2p3/2 of Si in SiH(NMe2)3 (which has no bond to the surface), bonded to H and 3 N; its sort is unchecked against measurements", "r²SCAN": 106.23, "HSE06": 106.27, "PBEsol": 106.13}, {"member": "amorphous SiO₂ with 4.1 OH per nm²", "note": "2p3/2 of Si in SiH(NMe2)3 (which has no bond to the surface), bonded to H and 3 N; its sort is unchecked against measurements", "r²SCAN": 106.75, "HSE06": 106.79, "PBEsol": 106.62}], "agreement": {"margin": 0.1, "all methods": {"on_each_member's_sign": {"agree": 2, "disagree": 0}, "on_each_pair's_order": {"agree": 1, "disagree": 0}}, "HSE06 against r²SCAN": {"on_each_member's_sign": {"agree": 2, "disagree": 0}, "on_each_pair's_order": {"agree": 1, "disagree": 0}, "mean_difference": 0.04, "mean_absolute_difference_as_percent_of_the_mean_size": 0.0, "mean_absolute_difference_in_changes_between_members_as_percent_of_their_mean_size": 0.0}, "PBEsol against r²SCAN": {"on_each_member's_sign": {"agree": 2, "disagree": 0}, "on_each_pair's_order": {"agree": 1, "disagree": 0}, "mean_difference": -0.115, "mean_absolute_difference_as_percent_of_the_mean_size": 0.1, "mean_absolute_difference_in_changes_between_members_as_percent_of_their_mean_size": 5.8}}}, {"quantity": "shift from free SiH(NMe2)3's Si bonded to H and 3 N, in eV", "methods_and_checks": ["Plane-wave PAW DFT in VASP 6.6.1, as the difference of total energies with and without a core hole, corrected on a surface for the hole's periodic images. Each functional takes the same structure, which r²SCAN+rVV10 in our DFT code relaxed, mostly from a learned potential's proposal. Each element's binding energies are tied to one measured line, so the functionals' agreement on their size shows little, and it's their changes between members that test them. The runs have a frozen core, and on our test molecules r²SCAN's 2p shifts of Al, Si, P and S were on average 6 to 7% larger than all-electron PySCF's, by up to 0.6 eV, and some metals' were off by as large a share or more. A small shift whose initial- and final-state parts nearly cancel can be off by a larger one. A member with unlike atoms of an element gives the sort that its note names. Unless the quantity names an element, that atom can be of another element from one member to the next, as the one that binds comes first. Outside metals each face has its own zero, its vacuum level, so a change of binding energy between faces includes that of their potentials, and spectra wouldn't show it as it stands. Members can differ in their site and coverage, and their own records have the known errors."], "members": [{"member": "α-cristobalite SiO₂(101) with 4.9 single silanols per nm²", "note": "2p3/2 of Si in SiH(NMe2)3 (which has no bond to the surface), bonded to H and 3 N; counted from free SiH(NMe2)3's Si bonded to H and 3 N; its sort is unchecked against measurements", "r²SCAN": 0.07, "HSE06": 0.06, "PBEsol": 0.04}, {"member": "amorphous SiO₂ with 4.1 OH per nm²", "note": "2p3/2 of Si in SiH(NMe2)3 (which has no bond to the surface), bonded to H and 3 N; counted from free SiH(NMe2)3's Si bonded to H and 3 N; its sort is unchecked against measurements", "r²SCAN": 0.59, "HSE06": 0.58, "PBEsol": 0.54}], "agreement": {"margin": 0.1, "all methods": {"on_each_member's_sign": {"agree": 1, "disagree": 0, "too_close_to_tell": 1}, "on_each_pair's_order": {"agree": 1, "disagree": 0}}, "HSE06 against r²SCAN": {"on_each_member's_sign": {"agree": 1, "disagree": 0, "too_close_to_tell": 1}, "on_each_pair's_order": {"agree": 1, "disagree": 0}, "mean_difference": -0.01, "mean_absolute_difference_as_percent_of_the_mean_size": 3.0, "mean_absolute_difference_in_changes_between_members_as_percent_of_their_mean_size": 0.0}, "PBEsol against r²SCAN": {"on_each_member's_sign": {"agree": 1, "disagree": 0, "too_close_to_tell": 1}, "on_each_pair's_order": {"agree": 1, "disagree": 0}, "mean_difference": -0.04, "mean_absolute_difference_as_percent_of_the_mean_size": 12.1, "mean_absolute_difference_in_changes_between_members_as_percent_of_their_mean_size": 3.8}}}, {"quantity": "N 1s binding energy from the clean face's vacuum level, in eV", "methods_and_checks": ["Plane-wave PAW DFT in VASP 6.6.1, as the difference of total energies with and without a core hole, corrected on a surface for the hole's periodic images. Each functional takes the same structure, which r²SCAN+rVV10 in our DFT code relaxed, mostly from a learned potential's proposal. Each element's binding energies are tied to one measured line, so the functionals' agreement on their size shows little, and it's their changes between members that test them. The runs have a frozen core, and on our test molecules r²SCAN's 2p shifts of Al, Si, P and S were on average 6 to 7% larger than all-electron PySCF's, by up to 0.6 eV, and some metals' were off by as large a share or more. A small shift whose initial- and final-state parts nearly cancel can be off by a larger one. A member with unlike atoms of an element gives the sort that its note names. Unless the quantity names an element, that atom can be of another element from one member to the next, as the one that binds comes first. Outside metals each face has its own zero, its vacuum level, so a change of binding energy between faces includes that of their potentials, and spectra wouldn't show it as it stands. Members can differ in their site and coverage, and their own records have the known errors."], "members": [{"member": "α-cristobalite SiO₂(101) with 4.9 single silanols per nm²", "note": "1s of N in SiH(NMe2)3 (which has no bond to the surface), bonded to 2 C and Si; the mean of 2 at 403.76 and 1 at 404.11 in r²SCAN; its sort is unchecked against measurements", "r²SCAN": 403.88, "HSE06": 403.89, "PBEsol": 404.01}, {"member": "amorphous SiO₂ with 4.1 OH per nm²", "note": "1s of N in SiH(NMe2)3 (which has no bond to the surface), bonded to 2 C and Si; the mean of 1 at 403.99 and 2 at 404.35 in r²SCAN; its sort is unchecked against measurements", "r²SCAN": 404.23, "HSE06": 404.26, "PBEsol": 404.35}], "agreement": {"margin": 0.1, "all methods": {"on_each_member's_sign": {"agree": 2, "disagree": 0}, "on_each_pair's_order": {"agree": 1, "disagree": 0}}, "HSE06 against r²SCAN": {"on_each_member's_sign": {"agree": 2, "disagree": 0}, "on_each_pair's_order": {"agree": 1, "disagree": 0}, "mean_difference": 0.02, "mean_absolute_difference_as_percent_of_the_mean_size": 0.0, "mean_absolute_difference_in_changes_between_members_as_percent_of_their_mean_size": 5.7}, "PBEsol against r²SCAN": {"on_each_member's_sign": {"agree": 2, "disagree": 0}, "on_each_pair's_order": {"agree": 1, "disagree": 0}, "mean_difference": 0.125, "mean_absolute_difference_as_percent_of_the_mean_size": 0.0, "mean_absolute_difference_in_changes_between_members_as_percent_of_their_mean_size": 2.9}}}, {"quantity": "shift from free SiH(NMe2)3's N bonded to 2 C and Si, in eV", "methods_and_checks": ["Plane-wave PAW DFT in VASP 6.6.1, as the difference of total energies with and without a core hole, corrected on a surface for the hole's periodic images. Each functional takes the same structure, which r²SCAN+rVV10 in our DFT code relaxed, mostly from a learned potential's proposal. Each element's binding energies are tied to one measured line, so the functionals' agreement on their size shows little, and it's their changes between members that test them. The runs have a frozen core, and on our test molecules r²SCAN's 2p shifts of Al, Si, P and S were on average 6 to 7% larger than all-electron PySCF's, by up to 0.6 eV, and some metals' were off by as large a share or more. A small shift whose initial- and final-state parts nearly cancel can be off by a larger one. A member with unlike atoms of an element gives the sort that its note names. Unless the quantity names an element, that atom can be of another element from one member to the next, as the one that binds comes first. Outside metals each face has its own zero, its vacuum level, so a change of binding energy between faces includes that of their potentials, and spectra wouldn't show it as it stands. Members can differ in their site and coverage, and their own records have the known errors."], "members": [{"member": "α-cristobalite SiO₂(101) with 4.9 single silanols per nm²", "note": "1s of N in SiH(NMe2)3 (which has no bond to the surface), bonded to 2 C and Si; the mean of 2 at 0.01 and 1 at 0.36 in r²SCAN; counted from free SiH(NMe2)3's N bonded to 2 C and Si; its sort is unchecked against measurements", "r²SCAN": 0.13, "HSE06": 0.1, "PBEsol": 0.1}, {"member": "amorphous SiO₂ with 4.1 OH per nm²", "note": "1s of N in SiH(NMe2)3 (which has no bond to the surface), bonded to 2 C and Si; the mean of 1 at 0.23 and 2 at 0.61 in r²SCAN; counted from free SiH(NMe2)3's N bonded to 2 C and Si; its sort is unchecked against measurements", "r²SCAN": 0.49, "HSE06": 0.47, "PBEsol": 0.44}], "agreement": {"margin": 0.1, "all methods": {"on_each_member's_sign": {"agree": 1, "disagree": 0, "too_close_to_tell": 1}, "on_each_pair's_order": {"agree": 1, "disagree": 0}}, "HSE06 against r²SCAN": {"on_each_member's_sign": {"agree": 1, "disagree": 0, "too_close_to_tell": 1}, "on_each_pair's_order": {"agree": 1, "disagree": 0}, "mean_difference": -0.025, "mean_absolute_difference_as_percent_of_the_mean_size": 8.1, "mean_absolute_difference_in_changes_between_members_as_percent_of_their_mean_size": 2.8}, "PBEsol against r²SCAN": {"on_each_member's_sign": {"agree": 1, "disagree": 0, "too_close_to_tell": 1}, "on_each_pair's_order": {"agree": 1, "disagree": 0}, "mean_difference": -0.04, "mean_absolute_difference_as_percent_of_the_mean_size": 12.9, "mean_absolute_difference_in_changes_between_members_as_percent_of_their_mean_size": 5.6}}}, {"quantity": "C 1s binding energy from the clean face's vacuum level, in eV", "methods_and_checks": ["Plane-wave PAW DFT in VASP 6.6.1, as the difference of total energies with and without a core hole, corrected on a surface for the hole's periodic images. Each functional takes the same structure, which r²SCAN+rVV10 in our DFT code relaxed, mostly from a learned potential's proposal. Each element's binding energies are tied to one measured line, so the functionals' agreement on their size shows little, and it's their changes between members that test them. The runs have a frozen core, and on our test molecules r²SCAN's 2p shifts of Al, Si, P and S were on average 6 to 7% larger than all-electron PySCF's, by up to 0.6 eV, and some metals' were off by as large a share or more. A small shift whose initial- and final-state parts nearly cancel can be off by a larger one. A member with unlike atoms of an element gives the sort that its note names. Unless the quantity names an element, that atom can be of another element from one member to the next, as the one that binds comes first. Outside metals each face has its own zero, its vacuum level, so a change of binding energy between faces includes that of their potentials, and spectra wouldn't show it as it stands. Members can differ in their site and coverage, and their own records have the known errors."], "members": [{"member": "α-cristobalite SiO₂(101) with 4.9 single silanols per nm²", "note": "1s of C in SiH(NMe2)3 (which has no bond to the surface), bonded to 3 H and N; its sort is unchecked against measurements", "r²SCAN": 290.85, "HSE06": 290.85, "PBEsol": 290.78}, {"member": "amorphous SiO₂ with 4.1 OH per nm²", "note": "1s of C in SiH(NMe2)3 (which has no bond to the surface), bonded to 3 H and N; its sort is unchecked against measurements", "r²SCAN": 291.09, "HSE06": 291.11, "PBEsol": 291.0}], "agreement": {"margin": 0.1, "all methods": {"on_each_member's_sign": {"agree": 2, "disagree": 0}, "on_each_pair's_order": {"agree": 1, "disagree": 0}}, "HSE06 against r²SCAN": {"on_each_member's_sign": {"agree": 2, "disagree": 0}, "on_each_pair's_order": {"agree": 1, "disagree": 0}, "mean_difference": 0.01, "mean_absolute_difference_as_percent_of_the_mean_size": 0.0, "mean_absolute_difference_in_changes_between_members_as_percent_of_their_mean_size": 8.3}, "PBEsol against r²SCAN": {"on_each_member's_sign": {"agree": 2, "disagree": 0}, "on_each_pair's_order": {"agree": 1, "disagree": 0}, "mean_difference": -0.08, "mean_absolute_difference_as_percent_of_the_mean_size": 0.0, "mean_absolute_difference_in_changes_between_members_as_percent_of_their_mean_size": 8.3}}}, {"quantity": "shift from free SiH(NMe2)3's C bonded to 3 H and N, in eV", "methods_and_checks": ["Plane-wave PAW DFT in VASP 6.6.1, as the difference of total energies with and without a core hole, corrected on a surface for the hole's periodic images. Each functional takes the same structure, which r²SCAN+rVV10 in our DFT code relaxed, mostly from a learned potential's proposal. Each element's binding energies are tied to one measured line, so the functionals' agreement on their size shows little, and it's their changes between members that test them. The runs have a frozen core, and on our test molecules r²SCAN's 2p shifts of Al, Si, P and S were on average 6 to 7% larger than all-electron PySCF's, by up to 0.6 eV, and some metals' were off by as large a share or more. A small shift whose initial- and final-state parts nearly cancel can be off by a larger one. A member with unlike atoms of an element gives the sort that its note names. Unless the quantity names an element, that atom can be of another element from one member to the next, as the one that binds comes first. Outside metals each face has its own zero, its vacuum level, so a change of binding energy between faces includes that of their potentials, and spectra wouldn't show it as it stands. Members can differ in their site and coverage, and their own records have the known errors."], "members": [{"member": "α-cristobalite SiO₂(101) with 4.9 single silanols per nm²", "note": "1s of C in SiH(NMe2)3 (which has no bond to the surface), bonded to 3 H and N; counted from free SiH(NMe2)3's C bonded to 3 H and N; its sort is unchecked against measurements", "r²SCAN": -0.28, "HSE06": -0.29, "PBEsol": -0.33}, {"member": "amorphous SiO₂ with 4.1 OH per nm²", "note": "1s of C in SiH(NMe2)3 (which has no bond to the surface), bonded to 3 H and N; counted from free SiH(NMe2)3's C bonded to 3 H and N; its sort is unchecked against measurements", "r²SCAN": -0.04, "HSE06": -0.03, "PBEsol": -0.11}], "agreement": {"margin": 0.1, "all methods": {"on_each_member's_sign": {"agree": 1, "disagree": 0, "too_close_to_tell": 1}, "on_each_pair's_order": {"agree": 1, "disagree": 0}}, "HSE06 against r²SCAN": {"on_each_member's_sign": {"agree": 1, "disagree": 0, "too_close_to_tell": 1}, "on_each_pair's_order": {"agree": 1, "disagree": 0}, "mean_difference": 0.0, "mean_absolute_difference_as_percent_of_the_mean_size": 6.2, "mean_absolute_difference_in_changes_between_members_as_percent_of_their_mean_size": 8.3}, "PBEsol against r²SCAN": {"on_each_member's_sign": {"agree": 1, "disagree": 0, "too_close_to_tell": 1}, "on_each_pair's_order": {"agree": 1, "disagree": 0}, "mean_difference": -0.06, "mean_absolute_difference_as_percent_of_the_mean_size": 37.5, "mean_absolute_difference_in_changes_between_members_as_percent_of_their_mean_size": 8.3}}}]}